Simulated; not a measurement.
{"formula": "Zr2InN", "space_group": "P6_3/mmc", "property": "surface energy and work function", "of": {"face": "(1 0 -1 1)", "termination": "half a plane of N, with In at 0.23 Å beneath it as cut"}, "method": {"name": "r²SCAN on a slab", "program": "dft", "known_error": "In our r²SCAN tests, work functions were 0.2 eV too low on average and up to 0.7 (37 faces of 16 crystals), and five elements' mean surface energies within 21% of measurement; compounds' are untested."}, "notes": ["The surface stress is rough: in our test on one face of a metal, it went from 0.8 to 1.9 N/m with the mesh and the thickness.", "The cut leaves half of one plane on each side, and a face that ends in a whole plane can have very different values.", "The cut breaks 22.0 Zr–Zr (3.14 to 3.29 Å), 10.0 Zr–N (2.27 Å), 8.0 In–In (3.29 Å) and 8.0 Zr–In (3.12 Å) bonds per nm², for the two new faces together.", "The slab is bare and stoichiometric. A learned potential (PET-OMat) chose its cut and starting positions, from which r²SCAN relaxed it. A reconstruction may have been missed, and no other thickness was tried."], "values": {"surface_energy_J_per_m2": 1.58, "work_function_eV": 3.81, "tensile_surface_stress_averaged_over_directions_N_per_m": 0.8, "outer_atoms_move_out_from_slab_middle_A": {"N": -0.3}}, "structure": {"cell": {"a": 3.29, "c": 14.915}, "sites": [["Zr", "4f", "1/3", "2/3", 0.5839], ["In", "2c", "1/3", "2/3", 0.25], ["N", "2a", 0, 0, 0]], "relaxed_in": "r²SCAN", "starting_structure": "a calculated one from the Materials Project", "slab": {"atoms": 64, "thickness_A": 11.2, "surface_cell": {"a": 3.29, "b": 30.37, "gamma": 90.0}}}, "ground_state": {"method": "r²SCAN", "program": "dft", "energy_above_hull_meV_per_atom": 0, "magnetic_order": "none"}, "notes_on_the_results": {"notes": ["Another cut of this face gives 1.59 J/m², as the mean of its two sides."]}, "run_times": {"this_property": ["The learned potential PET-OMat, first guess at the structure, which DFT may not use (8 atoms): 11 s on 4 vCPUs (AMD EPYC).", "The learned potential PET-OMat, screening and relaxations of candidate slabs, 3 runs (at most 112 atoms): from 44 s (1 face) to 4.3 min (13 faces) on 16 vCPUs, summing to 5.8 min.", "r²SCAN relaxation in a fixed cell (8 atoms, 121 k-points, cell with vacuum, 4 steps): 45 s on 4 vCPUs (AMD EPYC).", "r²SCAN relaxation in a fixed cell, 4 runs (cell with vacuum, 6 steps): from 2.6 min (32 atoms, 33 k-points) to 15 min (64 atoms, 22 k-points) on 16 vCPUs (AMD EPYC), summing to 29 min.", "r²SCAN single point, 4 runs (8 atoms): from 6 s (1,445 k-points) to 56 s (1,632 k-points) on 4 vCPUs (AMD EPYC), summing to 1.8 min.", "r²SCAN single point, 5 runs: from 59 s (16 atoms, 816 k-points) to 3.7 min (64 atoms, 34 k-points, cell with vacuum) on 16 vCPUs (AMD EPYC), summing to 8.8 min.", "Together these used 12 vCPU-hours.", "These runs were for 5 cuts of its faces together."]}}